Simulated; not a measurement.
{"formula": "Na2PbI4", "space_group": "Cmmm", "property": "point defect", "of": {"defect": "Eu on Na's site"}, "method": {"name": "r²SCAN+rVV10 supercell at one k-point, searched from several starting structures in PBEsol, corrected for its size, and set against HSE06's band edges", "program": "VASP 6.6.1, with our DFT code for the band edges and the permittivity, and pydefect 0.10.1 for the correction", "known_error": "Levels of a 4f shell weren't checked against measurement, but in r²SCAN Eu's lay 1.1 and 2.9 eV nearer the valence band, in two crystals, than an empirical model of spectra puts them; formation energies were 0.5 eV off for Schottky and Frenkel pairs, nearly all in halides, and a like calculation of neutral oxygen vacancies was 0.8 eV off."}, "notes": ["Charges from +2 to −4 were calculated, in a supercell of 56 atoms whose images lie 12.8 Å apart. There, at one mean-value k-point, away from Γ, VASP relaxed 23 defect structures with PBEsol, and then, with r²SCAN+rVV10, the best at each charge that the defect held. A relaxation stops, often at its first step in the second functional, once it is predicted to gain under 4 meV more in the first or 8 meV in the second, and that gain is counted. One that runs out of steps may have up to 50 meV left. The size correction (after Kumagai and Oba) uses a static permittivity of 6.7 to 13.7 by axis.", "The remaining notes are on the crystal's structure and ground state.", "Without spin–orbit coupling, the gap in r²SCAN+rVV10 of a halide of Tl or Pb is typically about 10% too narrow.", "With spin–orbit coupling a gap in r²SCAN+rVV10 is usually too narrow, so it needn't be nearer the real one than the gap without."], "values": {"host_band_gap_eV": 3.57, "stable_charges": [1, -1, -2], "transition_levels": [{"charges": "+1/-1", "above_valence_band_eV": 2.93, "below_conduction_band_eV": 0.64}, {"charges": "-1/-2", "above_valence_band_eV": 3.28, "below_conduction_band_eV": 0.29}], "formation_energy_with_fermi_level_at_valence_band_top_eV": {"+1": -1.52, "0": 1.55, "-1": 4.33, "-2": 7.61, "-3": 11.29, "-4": 15.01}, "formation_energy_with_fermi_level_in_mid_gap_eV": 0.26, "growth_for_these_energies": {"favours_the_defect": "most", "chemical_potentials_from_elements_at_0_K_eV": {"Eu": -3.37, "Na": -1.85}, "in_equilibrium_with": ["elemental Pb", "solid NaI from the Materials Project", "solid PbI₂ from the Materials Project", "solid EuI₂ from the Materials Project"]}, "unpaired_electrons": {"+1": 7, "-1": 7, "-2": 8}, "capture_of_a_carrier": {"charge_before": -1, "captures": "hole", "zero_phonon_line_eV": 2.77, "relaxation_energy_eV": 0.65, "mean_phonon_energy_meV": 9, "huang_rhys_factor": 74.7, "classical_barrier_to_nonradiative_capture_eV": 1.75, "emission_peak_if_radiative_eV": 2.13, "emission_width_at_300_K_eV": 0.43}}, "structure": {"cell": {"a": 8.981, "b": 12.824, "c": 4.543}, "sites": [["Na", "4e", 0.25, 0.25, 0], ["Pb", "2c", 0.5, 0, 0.5], ["I", "4g", 0.2434, 0, 0], ["I", "4j", 0, 0.2481, 0.5]], "relaxed_in": "r²SCAN+rVV10", "starting_structure": "a calculated one from the Alexandria database"}, "ground_state": {"method": "r²SCAN+rVV10", "program": "our DFT code", "energy_above_hull_meV_per_atom": 2, "magnetic_order": "none"}, "notes_on_the_results": {"notes": ["Aligned by the mean electrostatic potential, HSE06's valence-band top lies 0.26 eV below r²SCAN+rVV10's, and its conduction-band bottom 0.12 eV above r²SCAN+rVV10's, whose gap is 3.18 eV with the supercell's settings. These values leave out spin–orbit coupling, which narrows the ground state's gap by 0.64 eV. Unless it is said below, a deep level stays put while those edges move, so its depth changes by that edge's shift.", "The level (+1/−1) takes more than one electron at once (negative U), and there the charge 0 lies 0.15 eV higher.", "At a charge of +1, with seven unpaired electrons and 99% of the atoms' spin on one Eu, it has 6 I at 3.22 Å, where Na had 6 I at 3.20 Å. At a charge of −1, with seven unpaired electrons and 99% of the atoms' spin on one Eu, it has 6 I at 3.15 to 3.46 Å and 1 Pb at 3.74 Å, where Na had 6 I at 3.20 Å, and lies 0.5 Å off the site, and one I atom has moved 1.0 Å off its site. At a charge of −2, with eight unpaired electrons and 95% of the atoms' spin on one Eu, it has 6 I at 3.18 to 3.50 Å and 1 Pb at 3.40 Å, where Na had 6 I at 3.20 Å, and lies 0.5 Å off the site, and one Pb atom has moved 1.3 Å off its site.", "These energies put the crystal 2 meV per atom above its competing phases of other formulas, which is within the functional's error, so it is taken as level with them, which narrows the chemical potentials' range or fixes them.", "At a charge of −1 the defect can capture a hole from the valence-band top, which frees 2.77 eV. The atoms then move, by 10.4 amu^½ Å in mass-weighted distance, and give 0.65 eV to phonons, so the emission peaks at 2.13 eV. Of that relaxation, 0.18 eV is the correction for the cell's size, mostly for the ions' polarisation beyond it. The motion and its forces are only those within the cell. By the forces that set off that motion, the phonons' mean energy is 9 meV, and so the Huang–Rhys factor is 75. That makes the band 0.18 eV wide at half its height in the cold, and 0.43 eV at 300 K. The two states' parabolas cross 1.7 eV up, which is the classical barrier to capture without light. Any error in HSE06's gap passes into these energies. This capture is at the level (0/−1), 2.77 eV above the valence-band top and 0.79 eV below the conduction-band bottom. That isn't among the levels above, since the state at a charge of 0 misses being stable by 0.15 eV where it comes nearest. In that state, with eight unpaired electrons and 93% of the atoms' spin on one Eu, it has 6 I at 3.19 to 3.37 Å, where Na had 6 I at 3.20 Å, and lies 0.3 Å off the site. Stiff modes rule the phonons' mean energy, so the Huang–Rhys factor is a lower bound. This isn't the light of a transition within Eu's own d or f shells, which wasn't calculated. In our tests in GaN, this method's emission peaks were 0.15 to 0.9 eV too low.", "Where Eu has a partly filled d or f shell, its levels are less sure, since r²SCAN misplaces such a shell. Spin–orbit coupling is left out, though it is strong in the f shell of Eu. That near the conduction-band bottom, and at so high a charge, (−1/−2) may not lie in the gap at all, given the error of the correction for the cell's size.", "I₂ is taken as no richer than at 1000 K and 1 bar, and all else is at 0 K. With the Fermi level less than 1.52 eV above the valence-band top its energy is below zero, so it would form until it had pushed the Fermi level back.", "The size correction reaches 2.0 eV, so the energy at a charge of −4 is less sure. By this method, the last electron at a charge of −2 is bound hardly more deeply, if at all, than one that traps itself in the perfect crystal, which gains 0.51 eV with its self-interaction avoided. So it may belong or pass to the host, and that charge may not be stable. Each charge's spin was set by Hund's rule. Only the nearest neighbours are listed, so longer bonds may be left out. In such a compound of Pb, HSE06's gap may be too wide as well as too narrow, and the levels' depths err with it. The edges' error also passes into the formation energies of charged states, and of those with a shallow or localised carrier."]}, "run_times": {"this_property": ["Our DFT code, r²SCAN single point, 2 runs (7 atoms): 7 s (32 k-points) and 9 s (144 k-points) on 4 vCPUs (Intel Xeon).", "Our DFT code, r²SCAN single point with band energies, 3 runs (7 atoms): from 6 s (105 k-points, bands at 4 k-points) to 9 s (32 k-points, bands at 64 k-points) on 4 vCPUs, summing to 22 s.", "Our DFT code, HSE06 single point with band energies (7 atoms, 36 k-points, bands at 5 k-points): 66 s on 16 vCPUs (Intel Xeon).", "Our DFT code, r²SCAN DFPT Γ-point phonons, permittivity and Born charges with their ground state (7 atoms, 32 k-points, 150-point k-mesh for the density and further k-points of its own for the field's response): 26 s on 16 vCPUs (Intel Xeon).", "pydefect, finite-size charge corrections, 24 runs: 2 to 4 s each on 4 vCPUs, summing to 56 s.", "Its runs, timed or not, include those on the perfect crystal, and any on an element, but not those behind its hull of competing phases."]}}